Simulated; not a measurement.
{"formula": "Mn2TiS4", "space_group": "C2/m", "property": "orbital make-up of the electronic states", "method": {"name": "r²SCAN, with Löwdin's projections of the states", "program": "our DFT code", "known_error": "In our tests on 61 crystals, our DFT code and VASP agreed within 0.05 eV on a centre and 1 point on a share nine times in ten, but another choice of orbitals often changes a share by 10 to 60% of itself, and typically moves a centre by 0.1 eV, or by 0.3 for an early metal's d and 0.7 for a metal's p."}, "notes": ["Our DFT code projects the states on free atoms' orbitals, made orthogonal by Löwdin's method, and our own script averages over energy, so counts and shares are approximate.", "A shell's centre is the mean energy of the middle 80% of its filled states, over all its element's atoms, and its marks are the means around their 10% and 90% points. Its count includes its share of the bonds, so a formally empty shell has one too.", "Energies are from the valence-band top, and states are counted down to −12 eV, or −17 for Ti 3d and S 3p. A shell may have gaps between its marks, so its centre is a mean and needn't be a level. Weight in a distant band can pull a mark far out, and the centre too.", "The shares of the highest filled and the lowest empty state are means over any states that are degenerate with them. Those within 0.3 eV can differ, since a flatter band nearby can outweigh that state.", "The rest of the states lies in shells that aren't named, such as most elements' outer s, or in no orbital, as between the atoms. Most metals' empty p shells aren't projected on, so their neighbours' counts and shares take in part of that weight.", "The remaining notes are on the crystal's structure and ground state.", "r²SCAN can choose the wrong magnetic order, or give one to a crystal that really has none."], "caution": "The crystal's structure or ground state is in some doubt; see the notes after the results.", "structure": {"cell": {"a": 12.641, "b": 3.553, "c": 6.261, "beta": 116.52}, "sites": [["Mn", "4i", 0.2742, 0, 0.3056], ["Ti", "2a", 0, 0, 0], ["S", "4i", 0.1132, 0, 0.4263], ["S", "4i", 0.3694, 0, 0.0261]], "relaxed_in": "r²SCAN", "starting_structure": "a calculated one from the Open Quantum Materials Database"}, "values": {"filled_shells": {"Mn 3d": {"electrons_per_atom": 5.3, "centre_eV": -3.02, "lower_mark_eV": -4.7, "upper_mark_eV": -1.0}, "Ti 3d": {"electrons_per_atom": 2.6, "centre_eV": -3.19, "lower_mark_eV": null, "upper_mark_eV": -0.4}, "S 3p": {"electrons_per_atom": 4.8, "centre_eV": -3.5, "lower_mark_eV": -5.5, "upper_mark_eV": -1.1}}, "shares_within_0.3_eV_of_the_valence_band_top_percent": {"S 3p": 50, "Mn 3d": 30, "Ti 3d": 16, "the rest": 4}, "shares_within_0.3_eV_of_the_conduction_band_bottom_percent": {"Ti 3d": 63, "S 3p": 19, "Mn 3d": 11, "the rest": 7}, "shares_of_the_highest_filled_state_percent": {"S 3p": 54, "Mn 3d": 34, "Ti 3d": 7, "the rest": 4}, "shares_of_the_lowest_empty_state_percent": {"Ti 3d": 78, "S 3p": 9, "Mn 3d": 8, "the rest": 5}}, "ground_state": {"method": "r²SCAN", "program": "our DFT code", "energy_above_hull_meV_per_atom": 64, "magnetic_order": "antiferromagnetic"}, "notes_on_the_results": {"notes": ["Part of Ti 3d lies far down, among the s bands, which pull its lower mark down to −7.9 eV, so that isn't given as a value.", "The remaining notes are on the crystal's structure and ground state.", "Calculated moments can open a gap as narrow as this crystal's in one that is really a metal, as r²SCAN's do in TaSe₂, though a real gap may also be wider."]}, "run_times": {"this_property": ["Our DFT code, r²SCAN single point with density of states (7 atoms, 405 k-points, 2,560-point k-mesh for the density of states, spin-polarised): 81 s on 16 vCPUs (AMD EPYC)."]}}